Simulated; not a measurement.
{"material": "amorphous Si₃N₄", "defect": "La in place of Si", "method": "These results are calculated by density functional theory, in the hybrid HSE06 unless a key names another functional. The film is modelled by 6 periodic cells, with no surface, which were chosen from 32 for a low energy, a wide gap and few dangling bonds. First learned NEP potentials quenched them from the melt at about 20 K/ps and a chosen density, with springs against gas molecules, and the learned PET-MAD-S 1.6 annealed those. r²SCAN then aged each by keeping whichever of over 100 local disturbances lowered it, and r²SCAN+rVV10 relaxed it to zero stress. Plain r²SCAN then relaxed its atoms once more. Each site is a random Si atom of a cell. The film only relaxes about the defect, and isn't melted or annealed with it, so an impurity that was there during growth may be bonded otherwise. Our plane-wave PAW DFT code relaxed each charge at fixed volume and spin, first in r²SCAN (500 eV) from distorted starts and from the neighbouring charges' structures, and then in HSE06 (450 eV) from the best of those, at Γ. Spin–orbit coupling and zero-point motion are left out. Charged cells have Kumagai and Oba's correction, and vertical levels that of Gake et al., both in our own code, with the film's dielectric constants from perturbation theory in r²SCAN, at Γ in one to three of its cells.", "known_error": "In our tests, mostly on vacancies, H and main-group guests in oxides and nitrides, a site's thermodynamic level in HSE06 moved by 0.05 eV in VASP at the same structures (root mean square), by 0.2 in a cell four times as large, and by 0.2 with 60% more starts, which moved a mean of six sites by 0.1. Most hardly moved, and a few by 1 eV or more. Those starts moved HSE06's vertical levels by 0.4 eV, and formation energies in both HSE06 and r²SCAN by 0.2, apart from two sites in Si₃N₄. Where we compared them, HSE06's gaps of such cells lay from about 1.5 eV under measured ones (SiO₂ and AlN) to about 1 over (Nb₂O₅), so whether a level near an edge is in a real film's gap isn't settled.", "check_against_measurements": "We found no measured level of an identified defect in an amorphous nitride. In HSE06, eleven vertical levels in amorphous oxides were 0.9 eV from measured absorption, photoemission and detrapping energies (root mean square), which misses our bar of 0.6, though an absorption also has the attraction that these leave out. The error in a change was 1.2 eV, against 2.1 for predicting none. HSE06's thermodynamic levels in two silicate glasses failed against redox potentials in melts: under 80% of pairs were in order, and changes were worse than predicting none. A melt compensates each charge and these cells don't, and the errors follow the defect's charge, by about 1 eV for each unit.", "definitions": "A level is the Fermi level at which two relaxed charges are equal in energy, whatever barrier lies between them. A vertical level keeps the atoms of its first charge, and has no attraction between electron and hole. Each method's edges are its own highest filled and lowest empty levels of the same cell with nothing added. They can be tail states, and they and the film's own traps can lie on the miscoordinated atoms that a fast quench leaves. U is the level at which a charge gains an electron less that at which it loses one. It is given only at sites where every carrier is on or beside the defect, and the spin on the La changes in both steps with no bond between anions made or broken, so its mean needn't be the difference of the mean levels. A carrier counts as spread if under about half of it lies in a sphere of 15 atoms' volume. So small a cell can't hold a shallow, hydrogen-like state. A state with no unpaired electron is spin-restricted. Each method has its own state of each charge, which is the lowest that it found, except that one with a spread carrier has to be 0.7 eV lower to count, and one with a carrier trapped elsewhere 0.5 eV. Charges that weren't tried can be lower, as the film itself can trap further carriers. A bond is any contact within 0.45 Å of the covalent radii's sum that no third atom bridges at over 80°. Formation energies have the Fermi level at the method's own valence edge, and exchange atoms with double hcp La and Si. They leave out what the glass itself gained, where undoing the defect shows a gain. If the La held all the change, its formal valence would be the charge plus 4. An atom's spin or share is that in its Voronoi cell.", "charges_tried": ["0", "−1"], "site": "1 of 6", "place_angstrom": [0.72, 9.53, 2.73], "bonds_of_the_Si_that_was_there_in_r2scan": "N at 1.71, N at 1.72, N at 1.76, N at 1.79 Å", "the_host_cells_atoms_by_number_of_bonds_in_r2scan": {"N": {"2": 2, "3": 59, "4": 3}, "Si": {"4": 47, "5": 1}}, "structure_before_relaxing_made_from_the_r2scan_host": {"lattice_angstrom": [[10.575, -0.064, 0.261], [-0.064, 10.598, 0.263], [0.263, 0.264, 11.013]], "positions_angstrom": {"N1": [5.86, 10.84, 11.1], "N2": [1.04, 10.21, 10.11], "N3": [1.37, 6.85, 0.72], "N4": [6.43, 2.37, 1.78], "N5": [6.8, 9.66, 8.43], "N6": [8.39, 6.2, 10.45], "N7": [9.11, 1.7, 3.11], "N8": [3.41, 5.21, 10.64], "N9": [2.42, 2.71, 6.55], "N10": [6.67, 8.37, 11.04], "N11": [2.14, 8.82, 8.37], "N12": [4.31, 4.57, 7.54], "N13": [10.57, 7.93, 3.21], "N14": [2.46, 6.14, 8.75], "N15": [5.8, 4.85, 0.33], "N16": [7.61, 4.13, 3.67], "N17": [10.26, 10.36, 1.89], "N18": [6.0, 1.8, 7.98], "N19": [4.03, 0.7, 6.29], "N20": [7.78, 2.88, 6.27], "N21": [1.61, 2.52, 3.01], "N22": [7.38, 2.46, 10.07], "N23": [0.66, 5.0, 5.82], "N24": [8.38, 9.47, 3.97], "N25": [6.26, 0.21, 5.34], "N26": [8.85, 6.24, 7.53], "N27": [10.48, 2.3, 5.57], "N28": [8.78, 1.52, 8.12], "N29": [8.35, 6.68, 4.36], "N30": [3.2, 0.76, 8.81], "N31": [2.04, 1.33, 0.42], "N32": [7.31, 10.53, 1.84], "N33": [10.16, 8.44, 5.83], "N34": [1.06, 0.19, 6.83], "N35": [1.49, 5.61, 3.24], "N36": [4.04, 6.52, 1.69], "N37": [0.43, 5.0, 10.42], "N38": [5.37, 7.15, 4.33], "N39": [10.44, 2.09, 10.45], "N40": [3.53, 3.65, 1.97], "N41": [6.86, 6.54, 2.11], "N42": [10.54, 3.8, 8.13], "N43": [7.3, 8.27, 6.18], "N44": [0.49, 6.99, 7.58], "N45": [6.46, 5.39, 5.93], "N46": [9.54, 5.72, 2.01], "N47": [3.12, 4.54, 4.73], "N48": [3.68, 8.89, 10.78], "N49": [2.29, 3.32, 9.22], "N50": [8.63, 10.54, 10.34], "N51": [7.07, 4.43, 8.45], "N52": [9.64, 9.11, 8.41], "N53": [4.94, 8.86, 2.1], "N54": [4.69, 2.59, 10.42], "N55": [8.99, 0.14, 5.95], "N56": [4.15, 0.78, 2.23], "N57": [5.3, 2.98, 5.49], "N58": [2.66, 7.0, 5.89], "N59": [3.76, 9.32, 4.57], "N60": [6.28, 6.78, 8.38], "N61": [2.3, 9.06, 2.24], "N62": [4.75, 8.52, 6.75], "N63": [8.3, 3.71, 0.99], "N64": [0.56, 10.64, 4.13], "Si65": [5.8, 1.62, 9.67], "Si66": [7.63, 9.87, 5.49], "Si67": [2.42, 4.09, 3.21], "Si68": [3.72, 9.75, 2.94], "Si69": [4.95, 8.96, 0.35], "Si70": [2.12, 7.3, 7.59], "Si71": [2.7, 9.78, 9.67], "Si72": [0.77, 0.85, 11.01], "Si73": [4.17, 4.9, 0.93], "Si74": [7.39, 2.81, 8.03], "Si75": [10.58, 10.13, 5.98], "Si76": [6.89, 6.89, 5.23], "Si77": [8.92, 1.62, 9.87], "Si78": [9.34, 8.07, 4.35], "Si79": [0.84, 3.38, 6.35], "Si80": [9.26, 5.02, 0.46], "Si81": [5.87, 5.29, 7.54], "Si82": [10.4, 5.42, 7.49], "Si83": [5.35, 7.23, 2.63], "Si84": [7.79, 5.95, 8.82], "Si85": [7.97, 2.89, 2.5], "Si86": [0.63, 3.56, 9.45], "Si87": [6.81, 3.87, 5.22], "Si88": [6.26, 8.34, 7.6], "Si89": [1.91, 5.74, 4.95], "Si90": [9.7, 7.76, 7.34], "Si91": [5.56, 1.5, 6.33], "Si92": [8.32, 10.19, 8.65], "Si93": [6.71, 3.36, 0.37], "Si94": [8.81, 0.06, 2.5], "Si95": [3.34, 4.7, 8.97], "Si96": [7.46, 9.94, 11.36], "Si97": [8.1, 5.7, 3.0], "Si98": [3.16, 2.06, 9.98], "Si99": [0.45, 6.52, 2.19], "Si100": [6.74, 6.39, 0.4], "Si101": [1.89, 6.0, 10.43], "Si102": [9.05, 1.78, 6.37], "Si103": [2.88, 2.01, 1.82], "Si104": [3.81, 3.69, 6.05], "Si105": [0.2, 1.76, 3.68], "Si106": [4.66, 10.0, 5.84], "Si107": [2.61, 1.06, 7.12], "Si108": [0.65, 9.73, 8.48], "Si109": [2.79, 7.73, 1.17], "Si110": [4.08, 7.78, 5.33], "Si111": [5.81, 0.81, 1.54], "La112": [0.72, 9.53, 2.73]}}, "gap_in_hse06_ev": 4.44, "gap_in_r2scan_ev": 3.48, "levels": [{"charges": "0/−1", "above_valence_edge_in_hse06_ev": 0.54, "below_conduction_edge_in_hse06_ev": 3.9, "above_valence_edge_in_r2scan_ev": 0.14, "notes_on_hse06": ["Here the spin changes on the atoms beside the La, and hardly on the La itself."]}], "vertical_levels": [{"from_charge": "0", "to_charge": "−1", "above_valence_edge_in_hse06_ev": 1.48, "below_conduction_edge_in_hse06_ev": 2.96}], "states_in_hse06": [{"charge": "0", "unpaired_electrons": 1, "carriers": "on or beside the defect", "lowest_of_the_charges_tried_at_fermi_levels": "below 0.54 eV", "formation_energy_in_r2scan_ev": 3.96, "bonds_of_the_added_La": "N at 2.23, N at 2.25, N at 2.25, N at 2.31, N at 2.96 Å", "atoms_with_most_spin": [{"atom": "N61", "spin": 0.42, "from_the_added_atom_angstrom": 2.2, "bonds": "Si at 1.69, Si at 1.71, La at 2.25 Å"}, {"atom": "N53", "spin": 0.35, "from_the_added_atom_angstrom": 4.2, "bonds": "Si at 1.71, Si at 1.77, Si at 1.79 Å"}], "unpaired_electrons_tried_in_either_method": [1], "starts": {"HSE06": 3, "r²SCAN": 8}, "largest_force_ev_per_angstrom": 0.039, "relaxed_positions_of_atoms_that_moved_over_0.15_angstrom": {"N7": [9.0, 1.77, 3.23], "N17": [9.97, 10.57, 1.73], "N20": [7.51, 2.76, 6.18], "N24": [8.42, 9.59, 4.07], "N27": [10.3, 2.51, 5.65], "N28": [8.81, 2.06, 8.13], "N34": [1.0, 0.23, 7.02], "N36": [4.22, 6.36, 1.6], "N42": [10.67, 3.92, 8.14], "N50": [8.59, 10.64, 10.14], "N52": [9.65, 8.98, 8.51], "N53": [5.18, 8.78, 2.06], "N54": [4.66, 2.51, 10.56], "N55": [8.83, 0.13, 6.4], "N61": [2.92, 8.46, 2.45], "N64": [0.37, 10.94, 4.5], "Si68": [4.03, 9.65, 2.99], "Si72": [0.63, 0.91, 10.96], "Si73": [4.25, 4.75, 0.87], "Si75": [10.48, 10.22, 6.21], "Si92": [8.3, 10.04, 8.51], "Si102": [8.94, 1.89, 6.45], "Si105": [0.06, 1.92, 3.81], "Si109": [2.97, 7.46, 1.09], "La112": [1.14, 9.82, 2.73]}}, {"charge": "−1", "unpaired_electrons": 0, "lowest_of_the_charges_tried_at_fermi_levels": "above 0.54 eV", "formation_energy_in_r2scan_ev": 4.09, "correction_included_in_hse06_ev": -0.08, "bonds_of_the_added_La": "N at 2.20, N at 2.24, N at 2.30, N at 2.32, N at 2.93 Å", "unpaired_electrons_tried_in_either_method": [0], "starts": {"HSE06": 1, "r²SCAN": 6}, "largest_force_ev_per_angstrom": 0.012, "relaxed_positions_of_atoms_that_moved_over_0.15_angstrom": {"N7": [9.0, 1.78, 3.24], "N17": [9.96, 10.56, 1.71], "N20": [7.49, 2.75, 6.19], "N24": [8.42, 9.61, 4.07], "N27": [10.28, 2.54, 5.66], "N28": [8.81, 2.09, 8.14], "N34": [1.0, 0.23, 7.05], "N36": [4.24, 6.38, 1.6], "N42": [10.68, 3.93, 8.15], "N50": [8.59, 10.65, 10.13], "N52": [9.65, 8.98, 8.51], "N53": [5.26, 8.82, 2.08], "N54": [4.66, 2.51, 10.55], "N55": [8.83, 0.14, 6.42], "N61": [2.79, 8.44, 2.5], "N64": [0.36, 10.98, 4.56], "Si68": [4.0, 9.54, 2.94], "Si72": [0.63, 0.9, 10.96], "Si73": [4.25, 4.78, 0.88], "Si75": [10.48, 10.22, 6.24], "Si92": [8.3, 10.03, 8.51], "Si102": [8.93, 1.9, 6.46], "Si105": [0.06, 1.94, 3.83], "Si109": [2.95, 7.49, 1.16], "La112": [1.15, 9.89, 2.76]}}]}